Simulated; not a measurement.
{"series": "Exchange of hydroxide, oxide or water for C₂H₄O₃, to give M(VI) with 1 × glycolate, at a net charge of 0", "what_changes": "the element M", "about": "These values are gathered from the members' own records, and the series may have further members that aren't given here. A pair of members is compared in the methods that have both. The methods disagree on it if two put it in opposite orders, each by more than any stated margin, and it's otherwise too close to tell if one is within that margin. Signs are counted likewise. A percentage is null where the mean size is within the margin. Agreement between methods doesn't show that they're right.", "quantities": [{"quantity": "log₁₀ K of exchange, with 12 outer waters", "methods_and_checks": ["Single points in def2-TZVPD and SMD water, with any CCSD(T) in a local approximation (DLPNO) and near its basis limit, on B3LYP-D4's structures and vibrations of the lowest forms that a learned potential proposed, at 25 °C. Any CCSD(T) has ωB97M-V's outer waters. All methods share their arrangements, which scatter by about 6 kJ/mol a solute, so small differences between members may be chance. We found too few measured constants of this sort to check it. As a rough guide, this is the check of our binding constants. Against 553 binding constants that were measured, or follow from measured constants, ωB97M-V's values with 12 outer waters were 2.5 powers of ten off on average (50% of their mean size), with a mean error of +1.8.", "The local approximation can err more for a metal's oxo ions than for other species. On seven such reactions it was within 0.04 eV of canonical CCSD(T) for four, and off by 1.0, 2.2 and 2.3 powers of ten for the rest, the last being for HMnO₄'s pKa with no outer waters, which it puts at −2.0 against the canonical −4.3 (about 50% off)."], "members": [{"member": "Mo", "note": "[MoO₂(OH)₂(H₂O)] + C₂H₄O₃ ⇌ [MoO₂(C₂H₃O₃)(OH)(H₂O)] + H₂O.", "ωB97M-V": 6.8, "PBE0-D3(BJ)": 5.9, "r²SCAN-D4": 6.5}, {"member": "W", "note": "[WO₂(OH)₂(H₂O)₂] + C₂H₄O₃ ⇌ [WO(C₂H₂O₃)(OH)₂(H₂O)] + 2 H₂O.", "ωB97M-V": 5.9, "PBE0-D3(BJ)": 7.8, "r²SCAN-D4": 7.2}]}, {"quantity": "log₁₀ K of exchange, with no outer waters", "methods_and_checks": ["Single points in def2-TZVPD and SMD water, with any CCSD(T) in a local approximation (DLPNO) and near its basis limit, on B3LYP-D4's structures and vibrations of the lowest forms that a learned potential proposed, at 25 °C. Each species' form was chosen by ωB97M-V, allowing for outer waters, and so needn't be its lowest without them, or in another method. We found too few measured constants of this sort to check it. As a rough guide, this is the check of our binding constants. Against 553 binding constants that were measured, or follow from measured constants, ωB97M-V's values with no outer waters were 9.3 powers of ten off on average (185% of their mean size), with a mean error of +9.3.", "The local approximation can err more for a metal's oxo ions than for other species. On seven such reactions it was within 0.04 eV of canonical CCSD(T) for four, and off by 1.0, 2.2 and 2.3 powers of ten for the rest, the last being for HMnO₄'s pKa with no outer waters, which it puts at −2.0 against the canonical −4.3 (about 50% off)."], "members": [{"member": "Mo", "note": "[MoO₂(OH)₂(H₂O)] + C₂H₄O₃ ⇌ [MoO₂(C₂H₃O₃)(OH)(H₂O)] + H₂O.", "ωB97M-V": 1.6, "PBE0-D3(BJ)": 0.9, "r²SCAN-D4": 1.6, "LC-ωPBE-D3(BJ)": 2.0}, {"member": "W", "note": "[WO₂(OH)₂(H₂O)₂] + C₂H₄O₃ ⇌ [WO(C₂H₂O₃)(OH)₂(H₂O)] + 2 H₂O.", "ωB97M-V": 4.5, "PBE0-D3(BJ)": 5.1, "r²SCAN-D4": 5.4, "LC-ωPBE-D3(BJ)": 5.4}]}, {"quantity": "the product's shortest bond from the centre to that ligand, in Å", "methods_and_checks": ["B3LYP-D4 in C-PCM water, with no outer waters. Each species' form was chosen by ωB97M-V, allowing for outer waters, and so needn't be its lowest without them, or in another method."], "members": [{"member": "Mo", "note": "In [MoO₂(C₂H₃O₃)(OH)(H₂O)].", "B3LYP-D4": 2.03}, {"member": "W", "note": "In [WO(C₂H₂O₃)(OH)₂(H₂O)].", "B3LYP-D4": 1.919}]}]}